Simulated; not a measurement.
{"material": "amorphous Ge₅₀Te₅₀", "family": "selector and phase-change alloys", "design": {"base": "Ge", "second": "Te", "second_percent": 50, "third": null, "third_percent": 0, "fourth": null, "fourth_percent": 0}, "nominal_atomic_percent": {"Ge": 50.0, "Te": 50.0}, "method": "A learned potential (a NEP) cooled 6 melts of about 100 atoms (starting temperature 1200 K) at 0.7 to 2.1 K/ps, under 0.3 GPa, and another, PET-MAD, annealed them. r²SCAN+rVV10 then relaxed each glass's atoms and volume at 0 K. The melts were cooled under a load, which was chosen to bring six trial glasses near their measured densities. So fast a quench leaves more disorder than a real glass has, and the composition may really crystallise or unmix. The cells were relaxed in r²SCAN+rVV10 at one k-point, without spin, first by VASP and then more tightly by our DFT code, which moved a cell's atoms by up to 0.76 Å. The density, the neighbours, the spectrum and HSE06's levels are our DFT code's, of the cells as it left them. The moduli, the formation energy and any dielectric constant are VASP's, of the cells as VASP had left them. A cell counts as relaxed if no force is over 0.15 eV/Å. A learned potential proposes how the ions follow a strain or a field, and directions in which it slides are pinned. That can leave one cell's modulus a fifth too high. The moduli are Voigt's averages, an upper bound. Neighbours are counted within 0.4 Å of the sum of their covalent radii but not across four-membered rings, and their means are over the atoms. The mean bond length averages each kind of bond's median. The formation energy is from the elements' crystals and molecules, whose runs had their own cutoff and k-meshes, with no correction. The electrons' responses are plain r²SCAN's. The spectrum is our DFT code's, of independent electrons on a 2×2×2 mesh, with the empty bands raised by HSE06's shift. Tauc's line is fitted where α is 100,000 to 400,000 per cm. The index is at 1550 nm, from that spectrum alone. The index leaves out the defects' absorption, below the Tauc gap or under 0.25 eV in r²SCAN. A nearly gapless cell's index can be a fifth from the others'. The gap between a cell's HSE06 levels is left out where its gap at Γ in r²SCAN+rVV10 is under 0.25 eV, as such a cell may have a lower state with spin. In plain r²SCAN the mean gap of the cells whose HSE06 gaps are given is 0.41 eV at Γ, but 0.15 eV on the spectrum's mesh, so a gap at Γ can overstate a cell's band gap.", "check_against_measurements": {"summary": "Against measurements on chalcogenide films and glasses, this method's mean error, and its root-mean-square error in a change, were: density 3% low and 4% (32 cases, and 1 with no value); Young's modulus 14% low and 20% (32 cases); index 7% high and 11% (18 cases); dielectric constant κ 4% high and 24% (8 cases, and 2 with no value); Tauc gap 22% low and 29% (27 cases). Over amorphous materials of all sorts, they were 1% high and 2% for 50 bond lengths, and 1% high and 13% for 53 coordination numbers. Between like materials the Tauc gap did no better than predicting no change. There were too few cases to judge dielectric constant κ. No formation energy or thermal conductivity was compared. The check didn't have our DFT code's relaxation, spectra and levels, so the errors with those are untested.", "properties": {"density": {"bar": "met", "least_change_taken_as_resolved": "10%"}, "Young's modulus": {"bar": "missed, with an error in a change of 20%, against a bar of 13% and 44% for predicting no change", "least_change_taken_as_resolved": "22%"}, "refractive index": {"bar": "missed, with an error in a change of 11%, against a bar of 3.5% and 22% for predicting no change", "least_change_taken_as_resolved": "13%"}, "mean bond length": {"bar": "missed, with an error in a change of 2.7% among films, against a bar of 2% and 22% for predicting no change", "least_change_taken_as_resolved": "4%"}, "mean coordination number": {"bar": "missed, with an error in a change of 13% (15% among films), against a bar of 10% and 69% for predicting no change", "least_change_taken_as_resolved": "17%"}}, "failed": {"Tauc gap, between like materials": "an error in a change of 29%, against a bar of 9% and 24% for predicting no change"}}, "density_g_per_cm3": {"mean": 5.552, "standard_error": 0.037, "cells": 6}, "youngs_modulus_gpa": null, "refractive_index": {"mean": 4.722, "standard_error": 0.056, "cells": 6}, "tauc_gap_ev": {"mean": 0.384, "standard_error": 0.049, "cells": 6}, "mean_coordination": {"mean": 3.04, "standard_error": 0.019, "cells": 6}, "mean_bond_length_angstrom": {"mean": 2.695, "standard_error": 0.007, "cells": 6}, "formation_energy_ev_per_atom": {"mean": 0.066, "standard_error": 0.001, "cells": 6}, "reuss_lower_bound_on_youngs_modulus_gpa": null, "neighbours": {"Ge": {"Ge": {"number": 1.0, "median_distance_angstrom": 2.555}, "Te": {"number": 2.54, "median_distance_angstrom": 2.722}}, "Te": {"Ge": {"number": 2.54, "median_distance_angstrom": 2.722}}}, "spectrum": {"note": "Near and below the gap it includes the defect states that so fast a quench leaves. There one cell's transition can dominate, and so coarse a mesh can exaggerate it. Points that those lowest transitions dominate are left out.", "photon_energy_ev": [0.9, 1.4, 1.9, 2.4, 2.9, 3.4], "epsilon_2": [9.5, 12.039, 15.005, 17.439, 18.427, 18.041]}, "each_cells_hse06_gap_between_levels_at_gamma_ev": [0.836, null, 0.591, 0.496, 0.573, 0.415], "hse06_shift_of_the_spectrum_ev": 0.245, "each_cells_refractive_index": [4.738, 4.538, 4.952, 4.603, 4.852, 4.705], "static_dielectric_constant": null, "notes_on_the_results": {"why_null": "Values of youngs_modulus_gpa and reuss_lower_bound_on_youngs_modulus_gpa that aren't known to be sound are left out.", "remarks": ["1 of the 6 melts showed Bragg peaks at first, and ended amorphous only when cooled again, faster.", "Cell 2 gave no response to a field. As VASP had left it, its gap in r²SCAN is under 0.25 eV on the spectrum's finer mesh, which is too narrow for a finite field, and its response is left out.", "Cell 3 gave no response to a field. As VASP had left it, its gap in r²SCAN is under 0.25 eV, which is too narrow for a finite field.", "Cell 4 gave no response to a field. As VASP had left it, its gap in r²SCAN is under 0.25 eV, which is too narrow for a finite field.", "HSE06's highest filled and lowest empty levels at Γ may be a defect's.", "HSE06's shift is how much further apart it puts the six levels on each side of the gap, on average, than r²SCAN does.", "Tauc's line is fitted to the cells' mean r²SCAN spectrum of independent electrons, raised by HSE06's shift, where α is 100,000 to 400,000 cm⁻¹.", "The cells that have a spectrum have a mean density of 5.552 g/cm³.", "These cells' mean spectrum absorbs at the index's wavelength (α is about 80,000 cm⁻¹), so that figure is the real part."]}, "run_times": ["melt and quench on a learned NEP in LAMMPS, and an anneal on PET-MAD-S 1.6, 6 runs (100 atoms): 728 to 1,445 s each on 4 vCPUs (AMD EPYC, Intel Xeon).", "r²SCAN+rVV10 relaxation in our DFT code, 6 runs (100 atoms): 80 to 363 s each on 8 vCPUs (Intel Xeon).", "r²SCAN optical spectrum and HSE06 levels in our DFT code, 6 runs (100 atoms): 109 to 497 s each on 16 vCPUs (AMD EPYC, Intel Xeon)."]}